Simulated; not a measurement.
{"formula": "Rb2LaNb2O7Cl", "space_group": "P4/mmm", "property": "lattice thermal conductivity", "of": {"temperature_K": 300}, "method": {"name": "harmonic phonons by finite displacements in r²SCAN", "program": "Our DFT code for the forces and phonopy 4.13 for the interpolation, with our own scripts for the force constants and sums", "known_error": "In our tests of r²SCAN, 11 of 136 crystals with a measured structure had an imaginary mode, and in 7 crystals whose lowest mode was at 20i to 73i cm⁻¹, VASP's lay within 9 cm⁻¹ of it."}, "notes": ["The remaining notes are on the crystal's structure and ground state.", "The gap in r²SCAN is typically 20 to 30% too narrow, by our tests."], "caution": "Some of these results are doubtful; see the notes after them.", "values": {"conductivity_W_per_m_K": null}, "structure": {"cell": {"a": 3.886, "c": 15.077}, "sites": [["Rb", "2g", 0, 0, 0.3669], ["La", "1a", 0, 0, 0], ["Nb", "2h", 0.5, 0.5, 0.1518], ["O", "1c", 0.5, 0.5, 0], ["O", "2h", 0.5, 0.5, 0.2694], ["O", "4i", 0, 0.5, 0.1233], ["Cl", "1d", 0.5, 0.5, 0.5]], "relaxed_in": "r²SCAN", "starting_structure": "a measured one from the Crystallography Open Database"}, "ground_state": {"method": "r²SCAN", "program": "our DFT code", "energy_above_hull_meV_per_atom": 19, "magnetic_order": "none"}, "notes_on_the_results": {"notes": ["No conductivity was calculated, since the Boltzmann equation needs every phonon to be real.", "There are imaginary modes at 4 of the 8 wavevectors that were calculated. The lowest calculated mode is 124i cm⁻¹ at A. It has 84% of its kinetic energy on O and 16% on La. O moves furthest. So the crystal would distort at 0 K, unless zero-point motion prevents it. Heat can make such a structure stable, which harmonic phonons can't show."]}, "run_times": {"this_property": ["Our DFT code, r²SCAN single point (13 atoms, 128 k-points): 17 s on 4 vCPUs (AMD EPYC).", "Our DFT code, r²SCAN single point, 56 runs: from 8 s (13 atoms, 128 k-points) to 46 s (52 atoms, 32 k-points) on 16 vCPUs, summing to 21 min.", "Our DFT code, r²SCAN DFPT permittivity and Born charges with their ground state (13 atoms, 64 k-points, further k-points of its own for the field's response): 55 s on 4 vCPUs (Intel Xeon Platinum 8175M).", "phonopy, phonon spectrum and thermal properties from given force constants (13 atoms): 2 s on 4 vCPUs (AMD EPYC).", "phonopy, phonon density of states from given force constants (13 atoms): 1 s on 4 vCPUs (AMD EPYC).", "Together these used 5.7 vCPU-hours."]}}